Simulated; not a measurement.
{"formula": "K2Tl2IrO6", "space_group": "C2/m", "property": "magnetic ordering temperature, exchange couplings and magnons", "method": {"name": "r²SCAN linear response, with a classical Monte Carlo", "program": "The DFT code and UppASD 6.0.2"}, "notes": ["These values belong to the calculated collinear order, which may well not be the real one, and another order would have others.", "The spins are turned slightly, with all the electrons free to relax, and the energy is mapped on E = −Σ J e·e over pairs of unit vectors, so a positive J favours parallel spins.", "The Curie–Weiss temperature is much rougher than an ordering temperature, and can have the wrong sign where couplings compete.", "A coupling's neighbours are the number of such pairs that an atom of its first site has, on average.", "The values leave out spin–orbit coupling.", "The remaining notes are on the crystal's structure and ground state.", "Without a U, r²SCAN can turn an insulating oxide or halide with moments into a metal.", "The magnetic orders were compared without spin–orbit coupling, which is strong on Ir, and can change which is lowest.", "r²SCAN can give a metal moments that are too large, or that the real one lacks, and can choose the wrong order."], "caution": "Some of these results are doubtful; see the notes after them.", "values": {"curie_temperature_K": 246, "mean_field_temperature_K": 466, "curie_weiss_temperature_K": 466, "model_keeps_the_order": true, "magnon_bandwidth_meV": 367, "spin_wave_stiffness_meV_Å2": 313, "exchange_stiffness_pJ_per_m": 0.7, "mean_spins_with_what_they_induce_μB": {"Ir": 1.0}, "chief_couplings": [{"pair": "Ir–Ir", "distance_Å": 5.79, "neighbours": 4, "J_meV": 21.6}, {"pair": "Ir–Ir", "distance_Å": 5.91, "neighbours": 2, "J_meV": 13.2}, {"pair": "Ir–Ir", "distance_Å": 11.57, "neighbours": 4, "J_meV": 1.7}, {"pair": "Ir–Ir", "distance_Å": 11.82, "neighbours": 2, "J_meV": 1.8}, {"pair": "Ir–Ir", "distance_Å": 11.82, "neighbours": 4, "J_meV": 0.0}]}, "structure": {"cell": {"a": 5.912, "b": 9.949, "c": 6.386, "beta": 108.29}, "sites": [["K", "4g", 0, 0.1721, 0], ["Tl", "4h", 0, 0.3363, 0.5], ["Ir", "2c", 0, 0, 0.5], ["O", "4i", 0.2209, 0, 0.3226], ["O", "8j", 0.2021, 0.1446, 0.6777]], "relaxed_in": "r²SCAN", "starting_structure": "a calculated one from the Alexandria database"}, "ground_state": {"method": "r²SCAN", "program": "dft", "energy_above_hull_meV_per_atom": 0, "magnetic_order": "ferromagnetic", "kind_of_order_is_decided_in_this_method": false}, "notes_on_the_results": {"notes": ["An oxide or a halide without a gap is often a false metal, whose couplings can be far from the real crystal's.", "In this calculation it is a metal.", "All of one atom's couplings add up to: Ir +121 meV. The model fades them out between 12 and 24 Å, and each sum is of the faded ones, though the chief couplings are given whole.", "In the model this order is stable against every small turn, so no spiral, canting or other order lies lower.", "In one direction its order has next to no stiffness, since its layers or chains are hardly coupled or since couplings cancel, and a lone layer or chain of such spins never quite orders. So the Monte Carlo's figure is only an estimate: the temperature at which the order spreads across the finite sample that was simulated, or across one of its layers. Whether and where the real crystal orders would depend on its anisotropy and on quantum fluctuations, which are left out.", "The magnons are from linear spin-wave theory without anisotropy. Their stiffness is the geometric mean of three principal values that run from 5.5 to 2400 meV Å². The higher magnons would be broadened by the electrons' spin flips. The model holds these small moments at a fixed size, so its magnons may be far off.", "The response is on a k-mesh of 567 points, with a smearing of 0.1 eV.", "Moments this small change their size as they turn, which the model leaves out, so the temperatures may be wrong by a factor of two or more.", "A metal's distant couplings converge slowly. In our test on 142 metals of up to 16 atoms, by the force theorem, a k-mesh 1.5 times as fine, with the couplings faded out by 36 Å, changed the mean-field temperature by a median 1%. It changed those stiffnesses and magnon speeds that we would give as values by a median 3%, and one in ten by over 14%, and it reversed the order's stability against small turns in 9 of the metals.", "The remaining notes are on the crystal's structure and ground state.", "The magnetic order is undecided, since the lowest states are too close to rank with confidence.", "The ground state's Fermi level lies about 0.4 eV below a gap of about 0.3 eV, with 1 hole between them for every 11 atoms."]}, "run_times": {"this_property": ["r²SCAN single point (11 atoms, 100 k-points, spin-polarised, light settings): 19 s on 4 vCPUs (Intel Xeon).", "r²SCAN single point with exchange couplings (11 atoms, 567 k-points, spin-polarised): 5.8 min on 8 vCPUs (Intel Xeon).", "UppASD, classical Heisenberg Monte Carlo temperature scan with the model's ground state and spin waves (1 spin and 162 couplings per cell, supercells of some thousands of spins): 4.1 min on 2 vCPUs (Intel Xeon).", "Together these used 56 vCPU-minutes."]}}